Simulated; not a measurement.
{"formula": "Lu2MnTiO6", "space_group": "P2_1/c", "property": "magnetic ground state among collinear orders", "method": {"name": "r²SCAN+U (U = 1.7 eV on Mn and 1.4 eV on Ti)", "program": "dft", "known_error": "On oxides and halides with a U in our tests, it told rightly whether a magnet has a net moment or is an antiferromagnet in 158 of 184, missed measured ordered moments by 0.3 μB on average, and gave an order to 10 of 11 that really have none. Its competing phases and elements may have used any of our builds. Put on one zero, their energies agreed within 0.13 meV per atom in nine of ten, but about one magnetic run in fifty ended in another state."}, "notes": ["The moments are spins alone, and a site's is that within a sphere whose radius is about 0.4 of its atom's shortest bond.", "In our tests on oxides of divalent Mn or Ni, the gap in r²SCAN with a U was mostly too narrow, by up to 1.8 eV."], "caution": "Some of these results are doubtful; see the notes after them.", "structure": {"cell": {"a": 5.25, "b": 5.606, "c": 9.301, "beta": 123.56}, "sites": [["Lu", "4e", 0.2209, 0.0689, 0.745], ["Mn", "2a", 0, 0, 0], ["Ti", "2d", 0.5, 0, 0.5], ["O", "4e", 0.1386, 0.1815, 0.4391], ["O", "4e", 0.2468, 0.7064, 0.4225], ["O", "4e", 0.4002, 0.061, 0.2647]], "relaxed_in": "r²SCAN+U (U = 1.7 eV on Mn and 1.4 eV on Ti)", "starting_structure": "a calculated one from the Open Quantum Materials Database"}, "values": {"magnetic_order": "antiferromagnetic", "kind_of_order_is_decided_in_this_method": true, "net_moment_μB_per_formula_unit": 0.0, "site_moments_μB": {"Mn": [4.15, -4.15]}, "list_of_orders": [{"order": "the ground state's order (spins opposed in none of the Mn–Mn pairs at 5.25 Å, half at 5.43 Å and all at 5.61 Å)", "energy_meV_per_magnetic_atom": -2.3}, {"order": "spins opposed in all of the Mn–Mn pairs at 5.25 Å, none at 5.43 Å and none at 5.61 Å", "energy_meV_per_magnetic_atom": -2.2}, {"order": "spins opposed in all of the Mn–Mn pairs at 5.25 Å, all at 5.43 Å and none at 5.61 Å", "energy_meV_per_magnetic_atom": -1.8}, {"order": "spins opposed in all of the Mn–Mn pairs at 5.25 Å, half at 5.43 Å and none at 5.61 Å", "energy_meV_per_magnetic_atom": -1.5}, {"order": "parallel spins", "energy_meV_per_magnetic_atom": 0}]}, "ground_state": {"method": "r²SCAN+U", "program": "dft", "energy_above_hull_meV_per_atom": 16}, "notes_on_the_results": {"notes": ["By their coarse meshes of k-points, the list's energies can be several meV off.", "Spins are parallel out to 5.25 Å, and opposed in half of the Mn–Mn pairs at 5.43 Å and in half at 5.48 Å. The spins form (010) layers 2.8 Å apart, two up and two down.", "This is the lowest state found from eight collinear starts. The list's distances and energies, per Mn, are from rougher runs with fewer k-points, on the structure relaxed from parallel spins. With the full k-points, and relaxed only where that promised a gain, this state lies 2.5 meV per Mn below parallel spins. Relaxing this order promised next to no gain, so its structure is the one to which the parallel start relaxed. The list leaves out further states, from −1.1 up."]}}